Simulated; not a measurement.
{"formula": "NaVO3", "space_group": "C2/c", "property": "effective masses", "method": {"name": "r²SCAN without spin–orbit coupling or phonons, as the bare bands' conductivity masses, averaged over each edge's carriers at 300 K", "program": "The DFT code and BoltzTraP2 26.3.1"}, "notes": ["A carrier's mass is the harmonic mean over directions.", "The distance to the next band is the least at one k-point, among the states within 0.1 eV of the edge.", "Values are capped at 50 mₑ. A heavier mass is only rough, and the interpolation's noise can make it far too light.", "Coordinates of k are in the reciprocal axes of the conventional cell.", "The remaining notes are on the crystal's structure and ground state.", "A measured crystal that otherwise matches it is reported with a distortion to a lower symmetry, which the calculated one lacks.", "In a chromate or an alkali metal's vanadate, the gap in r²SCAN can be too wide, as four were by 15 to 23% in our tests."], "caution": "Some of these results are doubtful; see the notes after them.", "structure": {"cell": {"a": 10.615, "b": 9.424, "c": 5.877, "beta": 109.62}, "sites": [["Na", "4e", 0, 0.088, 0.25], ["Na", "4e", 0, 0.7159, 0.25], ["V", "8f", 0.2078, 0.4102, 0.2327], ["O", "8f", 0.1276, 0.1001, 0.6662], ["O", "8f", 0.1434, 0.2513, 0.1738], ["O", "8f", 0.1476, 0.4967, 0.4498]], "relaxed_in": "r²SCAN", "starting_structure": "a measured one from the Crystallography Open Database"}, "values": {"electron_mass_mₑ": 15, "electron_masses_by_direction_mₑ": {"along c": 6.2, "along b": 48, "normal to the bc plane": "over 50"}, "electron_density_of_states_mass_mₑ": 22, "effective_density_of_conduction_states_at_300_K_per_cm3": 2.5e+21, "conduction_bottom_at": "near k = (0.64, 0.03, −0.19)", "distance_to_the_next_conduction_band_eV": 0.0, "hole_mass_mₑ": 5.8, "hole_masses_by_direction_mₑ": {"normal to the bc plane": 3.2, "along b": 6.2, "along c": 26}, "hole_density_of_states_mass_mₑ": 9.0, "effective_density_of_valence_states_at_300_K_per_cm3": 6.7e+20, "valence_top_at": "Γ", "distance_to_the_next_valence_band_eV": 0.0}, "ground_state": {"method": "r²SCAN", "program": "dft", "energy_above_hull_meV_per_atom": 0, "magnetic_order": "none"}, "notes_on_the_results": {"notes": ["Electrons, whose edge lies at a point near k = (0.64, 0.03, −0.19): 6.20 mₑ along c, 48.2 along b and 56 normal to the bc plane, with a harmonic mean of 15.0. Their density-of-states mass, with all bands and valleys, is 21.6 mₑ. At the edge's own wavevector, the next band lies 0.05 eV higher. Among the states within 0.1 eV of the edge, that vertical distance falls to zero.", "The interpolation failed our checks on a uniform k-mesh of 196 points, so these masses are from one of 600, with any finer points near the band edges.", "The remaining notes are on the crystal's structure and ground state.", "The crystal's relaxation began in space group Cc with 20 atoms in the primitive cell, and ended within 0.03 Å of the higher symmetry of space group C2/c."], "on_the_method": {"known_error": "We have no test on bands as narrow as its electrons' and holes', whose masses depend strongly on the functional, and whose real carriers often hop as small polarons."}}, "run_times": {"this_property": ["r²SCAN single point with band energies, 12 runs (20 atoms, 36 k-points): from 5 s (bands at 58 k-points) to 44 s (bands at 786 k-points) on 16 vCPUs (AMD EPYC), summing to 3.8 min.", "r²SCAN single point with band energies, 2 runs (20 atoms, 36 k-points, bands at 2 k-points): 9 to 10 s each on 4 vCPUs (AMD EPYC).", "BoltzTraP2, band interpolation and Boltzmann transport (20 atoms, 11 bands, 677 irreducible k-points): 37 s on 4 vCPUs (AMD EPYC).", "BoltzTraP2, band interpolation and Boltzmann transport (20 atoms, 11 bands, 1,742 irreducible k-points): 3.0 min on 32 vCPUs (AMD EPYC).", "Together these used 2.7 vCPU-hours."]}}